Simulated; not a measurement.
{"formula": "BP3N6", "space_group": "P2_1/c", "property": "phonon spectrum", "method": {"name": "harmonic phonons by finite displacements in r²SCAN", "program": "The DFT code for the forces and phonopy 4.13 for the interpolation, with our own scripts for the force constants and sums", "known_error": "In our tests of r²SCAN on insulators without moments, the highest optical frequency at Γ, without any longitudinal shift, was typically 1.3% from the measured one (91 crystals) and the entropy at 298 K 1.2% (62), with nine in ten within about 6 and 4%, but one soft polar mode was 30% too low."}, "notes": ["The force constants are from frozen waves at 8 distinct wavevectors, on a superlattice that is at least 9 Å across.", "The LO–TO splitting is from Born charges and ε∞ found by perturbation theory with r²SCAN.", "The optical frequencies at Γ are without the shift of the longitudinal modes.", "On a superlattice under 10 Å across the displacements may be off by 5% or more, since it has few of the long waves on which they rest.", "The sums over the modes are given whether or not the crystal survives to each temperature, and leave out anharmonicity and thermal expansion.", "An instability between the calculated wavevectors could be missed, as could a weak one to a uniform strain.", "The Debye temperature is that of a Debye spectrum with the same mean frequency, and can lie far from the usual one, which rests on the sound waves.", "The dispersion's lines are in the reciprocal axes of the conventional cell, and run from Γ up to the wave that doubles the primitive cell. A point with * is interpolated, which is least sure for the lowest branches, and can make a real mode imaginary. At ζ = 0 the longitudinal modes have their shift for that direction. On a superlattice under 10 Å across, a low mode with * can be off by half or more, as one was in our test of HfVGe. Only the lowest and the highest modes are listed, and … stands for the rest.", "Wavevectors q are in the reciprocal axes of the conventional cell.", "The remaining notes are on the crystal's structure and ground state.", "The gap in r²SCAN is typically 20 to 30% too narrow, by our tests."], "values": {"has_imaginary_modes": false, "highest_frequency_cm-1": 1403, "optical_frequencies_at_gamma_cm-1": [126, 127, 134, 142, 174, 180, 194, 203, 204, 228, 247, 282, 283, 283, 283, 296, 298, 314, 323, 342, 361, 363, 363, 368, 371, 402, 415, 429, 434, 445, 448, 456, 456, 460, 468, 474, 476, 489, 490, 491, 496, 507, 508, 511, 523, 525, 527, 543, 547, 554, 556, 561, 570, 575, 583, 584, 601, 704, 726, 745, 749, 765, 770, 779, 782, 784, 788, 789, 807, 814, 819, 822, 833, 855, 857, 861, 862, 863, 868, 872, 878, 903, 904, 916, 924, 927, 934, 944, 946, 953, 956, 960, 973, 974, 978, 979, 999, 1000, 1004, 1011, 1019, 1037, 1046, 1063, 1089, 1097, 1103, 1167, 1169, 1258, 1284, 1290, 1291, 1291, 1328, 1330, 1333], "highest_longitudinal_frequency_at_gamma_cm-1": 1403, "frequencies_at_zone_boundary_cm-1": {"q = (0, 0, 1/2)": [65, 65, 71, 71, 103, 103, 180, 180, 184, 184, 200, 200, 234, 234, 275, 275, 293, 293, 298, 298, 333, 333, 342, 342, 356, 356, 377, 377, 405, 405, 430, 430, 446, 446, 456, 456, 463, 463, 478, 478, 489, 489, 498, 498, 510, 510, 518, 518, 526, 526, 549, 549, 551, 551, 567, 567, 580, 580, 596, 596, 713, 713, 749, 749, 770, 770, 780, 780, 785, 785, 797, 797, 817, 817, 829, 829, 859, 859, 862, 862, 872, 872, 878, 878, 910, 910, 923, 923, 932, 932, 946, 946, 958, 958, 973, 973, 979, 979, 996, 996, 1002, 1002, 1024, 1024, 1057, 1057, 1089, 1089, 1104, 1104, 1168, 1168, 1283, 1283, 1291, 1291, 1328, 1328, 1334, 1334], "q = (1/2, 0, 1/2)": [146, 146, 162, 162, 180, 180, 206, 206, 221, 221, 236, 236, 269, 269, 292, 292, 299, 299, 324, 324, 341, 341, 375, 375, 382, 382, 390, 390, 399, 399, 422, 422, 423, 423, 447, 447, 459, 459, 461, 461, 472, 472, 479, 479, 489, 489, 520, 520, 536, 536, 552, 552, 563, 563, 582, 582, 593, 593, 609, 609, 656, 656, 699, 699, 745, 745, 769, 769, 777, 777, 795, 795, 799, 799, 806, 806, 866, 866, 869, 869, 876, 876, 888, 888, 894, 894, 912, 912, 938, 938, 944, 944, 972, 972, 977, 977, 981, 981, 990, 990, 1015, 1015, 1025, 1025, 1067, 1067, 1095, 1095, 1111, 1111, 1174, 1174, 1258, 1258, 1287, 1287, 1334, 1334, 1394, 1394], "q = (1/2, 0, 0)": [148, 152, 156, 168, 175, 185, 187, 210, 220, 226, 240, 248, 256, 266, 282, 290, 312, 313, 316, 327, 336, 343, 369, 373, 381, 384, 393, 394, 396, 402, 412, 417, 432, 436, 443, 446, 452, 456, 457, 461, 470, 470, 482, 491, 491, 493, 514, 519, 524, 544, 552, 558, 561, 562, 574, 586, 593, 595, 606, 616, 638, 673, 695, 702, 729, 760, 772, 774, 777, 777, 783, 793, 798, 801, 806, 810, 864, 868, 869, 870, 870, 881, 886, 889, 893, 896, 905, 923, 929, 943, 944, 944, 970, 973, 975, 980, 981, 981, 987, 997, 1003, 1020, 1020, 1033, 1055, 1082, 1085, 1103, 1108, 1110, 1173, 1175, 1256, 1260, 1284, 1288, 1328, 1341, 1387, 1400], "q = (0, 1/2, 1/2)": [167, 167, 182, 182, 194, 194, 197, 197, 215, 215, 240, 240, 246, 246, 299, 299, 301, 301, 322, 322, 328, 328, 366, 366, 379, 379, 397, 397, 404, 404, 407, 407, 417, 417, 418, 418, 439, 439, 456, 456, 475, 475, 494, 494, 500, 500, 515, 515, 522, 522, 528, 528, 548, 548, 559, 559, 596, 596, 598, 598, 662, 662, 679, 679, 759, 759, 793, 793, 809, 809, 814, 814, 834, 834, 840, 840, 856, 856, 870, 870, 880, 880, 885, 885, 900, 900, 911, 911, 928, 928, 947, 947, 948, 948, 977, 977, 990, 990, 1001, 1001, 1029, 1029, 1047, 1047, 1076, 1076, 1086, 1086, 1107, 1107, 1163, 1163, 1274, 1274, 1287, 1287, 1308, 1308, 1349, 1349], "q = (0, 1/2, 0)": [169, 169, 182, 182, 195, 195, 197, 197, 213, 213, 238, 238, 245, 245, 293, 293, 305, 305, 321, 321, 337, 337, 365, 365, 375, 375, 395, 395, 402, 402, 410, 410, 413, 413, 422, 422, 439, 439, 457, 457, 474, 474, 493, 493, 504, 504, 509, 509, 524, 524, 534, 534, 542, 542, 560, 560, 594, 594, 600, 600, 664, 664, 676, 676, 761, 761, 796, 796, 798, 798, 822, 822, 834, 834, 844, 844, 849, 849, 873, 873, 879, 879, 886, 886, 900, 900, 911, 911, 927, 927, 946, 946, 949, 949, 977, 977, 990, 990, 1002, 1002, 1029, 1029, 1047, 1047, 1075, 1075, 1089, 1089, 1106, 1106, 1163, 1163, 1274, 1274, 1288, 1288, 1308, 1308, 1349, 1349], "q = (1/2, 1/2, 1/2)": [173, 173, 183, 183, 230, 230, 244, 244, 256, 256, 296, 296, 299, 299, 319, 319, 342, 342, 358, 358, 362, 362, 375, 375, 376, 376, 382, 382, 407, 407, 414, 414, 420, 420, 422, 422, 445, 445, 450, 450, 468, 468, 471, 471, 479, 479, 498, 498, 510, 510, 511, 511, 517, 517, 531, 531, 565, 565, 633, 633, 712, 712, 720, 720, 735, 735, 743, 743, 774, 774, 779, 779, 811, 811, 822, 822, 868, 868, 872, 872, 890, 890, 891, 891, 908, 908, 913, 913, 932, 932, 940, 940, 965, 965, 966, 966, 1005, 1005, 1022, 1022, 1035, 1035, 1053, 1053, 1068, 1068, 1075, 1075, 1098, 1098, 1174, 1174, 1270, 1270, 1303, 1303, 1336, 1336, 1348, 1348], "q = (1/2, 1/2, 0)": [175, 175, 180, 180, 230, 230, 243, 243, 261, 261, 293, 293, 300, 300, 318, 318, 346, 346, 351, 351, 366, 366, 371, 371, 378, 378, 383, 383, 408, 408, 415, 415, 418, 418, 423, 423, 441, 441, 456, 456, 462, 462, 473, 473, 479, 479, 499, 499, 509, 509, 510, 510, 518, 518, 531, 531, 564, 564, 633, 633, 711, 711, 720, 720, 731, 731, 753, 753, 770, 770, 778, 778, 812, 812, 823, 823, 868, 868, 872, 872, 889, 889, 894, 894, 905, 905, 916, 916, 930, 930, 943, 943, 961, 961, 969, 969, 1005, 1005, 1023, 1023, 1035, 1035, 1053, 1053, 1067, 1067, 1077, 1077, 1098, 1098, 1174, 1174, 1270, 1270, 1303, 1303, 1336, 1336, 1348, 1348]}, "dispersion_cm-1": {"(ζ, 0, 0)": {"ζ = 0": [0, 0, 0, 126, 127, 134, 142, 174, 180, 194, 203, 204, 228, 247, 282, 283, 283, "…", 1291, 1328, 1330, 1333, 1367], "ζ = 1/4*": [104, 115, 116, 128, 167, 172, 183, 190, 211, 212, 236, 241, 250, 250, 258, "…", 1293, 1312, 1331, 1380, 1391], "ζ = 1/2": [148, 152, 156, 168, 175, 185, 187, 210, 220, 226, 240, 248, 256, 266, 282, "…", 1288, 1328, 1341, 1387, 1400]}, "(0, ζ, 0)": {"ζ = 0": [0, 0, 0, 126, 127, 134, 142, 174, 180, 194, 203, 204, 228, 249, 282, 283, 283, "…", 1291, 1320, 1328, 1330, 1363], "ζ = 1/4*": [94, 124, 159, 161, 165, 167, 180, 189, 207, 208, 230, 237, 243, 263, 267, "…", 1302, 1310, 1311, 1346, 1355], "ζ = 1/2": [169, 169, 182, 182, 195, 195, 197, 197, 213, 213, 238, 238, 245, 245, 293, 293, 305, 305, 321, 321, 337, 337, 365, 365, 375, 375, 395, 395, 402, 402, "…", 1163, 1163, 1274, 1274, 1288, 1288, 1308, 1308, 1349, 1349]}, "(0, 0, ζ)": {"ζ = 0": [0, 0, 0, 126, 127, 134, 142, 174, 180, 194, 203, 204, 231, 247, 282, 283, 283, "…", 1291, 1328, 1330, 1333, 1334], "ζ = 1/4*": [33, 35, 51, 100, 103, 145, 159, 162, 191, 194, 200, 202, 232, 240, 276, "…", 1291, 1328, 1329, 1333, 1334], "ζ = 1/2": [65, 65, 71, 71, 103, 103, 180, 180, 184, 184, 200, 200, 234, 234, 275, 275, 293, 293, 298, 298, 333, 333, 342, 342, 356, 356, 377, 377, 405, 405, "…", 1168, 1168, 1283, 1283, 1291, 1291, 1329, 1329, 1334, 1334]}}, "density_of_states": {"bin_width_cm-1": 100, "percent_of_modes": [0, 5, 8, 11, 14, 11, 3, 7, 12, 11, 8, 3, 3, 4, 0]}, "mean_frequency_cm-1": 679, "mean_frequency_by_element_cm-1": {"B": 772, "P": 589, "N": 708}, "debye_temperature_of_the_mean_frequency_K": 1302, "widest_gap_cm-1": 81, "branch_groups": [{"branches": 110, "range_cm-1": [0, 1146], "kinetic_energy_percent": {"N": 58, "P": 31, "B": 11}}, {"branches": 2, "range_cm-1": [1163, 1175], "kinetic_energy_percent": {"N": 87}}, {"branches": 8, "range_cm-1": [1256, 1403], "kinetic_energy_percent": {"N": 79, "P": 19}}], "zero_point_energy_meV_per_atom": 126.2, "vibrational_free_energy_meV_per_atom": {"50 K": 126, "100 K": 126, "200 K": 123, "298 K": 117, "600 K": 74, "1000 K": -31}, "vibrational_entropy_J_per_K_mol_atoms": {"50 K": 0.1, "100 K": 0.9, "200 K": 4.2, "298 K": 8.1, "600 K": 19.4, "1000 K": 30.3}, "isochoric_heat_capacity_J_per_K_mol_atoms": {"50 K": 0.4, "100 K": 2.4, "200 K": 7.6, "298 K": 12.1, "600 K": 19.6, "1000 K": 22.7}, "isochoric_specific_heat_at_298_K_J_per_g_K": 0.644, "mean_on_site_force_constant_N_per_m": {"B": 410, "P": 805, "N": 511}, "rms_displacement_along_one_axis_at_298_K_Å": {"B": 0.056, "P": 0.049, "N": 0.062}, "rms_displacement_along_one_axis_at_0_K_Å": {"B": 0.048, "P": 0.036, "N": 0.049}, "rms_displacement_by_axis_at_298_K_Å": {"B": {"a": 0.057, "b": 0.056, "c": 0.057}, "P": {"a": 0.047, "b": 0.047, "c": 0.052}, "N": {"a": 0.061, "b": 0.061, "c": 0.065}}}, "structure": {"cell": {"a": 5.045, "b": 4.551, "c": 17.39, "beta": 106.4}, "sites": [["B", "4e", 0.2147, 0.0911, 0.3766], ["P", "4e", 0.0441, 0.0947, 0.2058], ["P", "4e", 0.2157, 0.6133, 0.036], ["P", "4e", 0.4602, 0.0888, 0.1181], ["N", "4e", 0.0548, 0.5543, 0.7946], ["N", "4e", 0.0757, 0.0154, 0.443], ["N", "4e", 0.2255, 0.068, 0.8578], ["N", "4e", 0.2878, 0.5559, 0.5372], ["N", "4e", 0.3298, 0.0498, 0.1902], ["N", "4e", 0.4909, 0.0566, 0.5947]], "relaxed_in": "r²SCAN", "starting_structure": "a calculated one from the Open Quantum Materials Database"}, "ground_state": {"method": "r²SCAN", "program": "dft", "energy_above_hull_meV_per_atom": 11, "magnetic_order": "none"}, "notes_on_the_results": {"notes": ["The zone's boundary is listed only where a wave doubles the cell. The softest mode there has 50% of its kinetic energy on P and 45% on N, and moves the atoms mostly along b."]}, "run_times": {"this_property": ["r²SCAN single point, 271 runs: from 8 s (40 atoms, 64 k-points) to 77 s (80 atoms, 32 k-points) on 16 vCPUs, summing to 3.1 h.", "r²SCAN DFPT permittivity and Born charges with their ground state (40 atoms, 24 k-points, further k-points of its own for the field's response): 50 s on 16 vCPUs (Intel Xeon).", "phonopy, phonon spectrum and thermal properties from given force constants (40 atoms): 34 s on 4 vCPUs (Intel Xeon).", "phonopy, phonon density of states from given force constants (40 atoms): 11 s on 4 vCPUs (Intel Xeon).", "phonopy, phonon dispersion from given force constants (40 atoms): 3 s on 4 vCPUs (Intel Xeon).", "Together these used 51 vCPU-hours."]}}